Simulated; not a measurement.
{"formula": "BeSe", "space_group": "F-43m", "property": "relaxed structure and ground state", "method": {"name": "optB88-vdW", "program": "VASP 6.6.1", "in_general": "The crystal is relaxed with density functional theory in VASP, a plane-wave PAW code, using optB88-vdW, a nonlocal van der Waals functional, with spin. DFT starts from a learned potential's guess (PET-MAD or PET-OMat) where that lies near the starting structure, and from the starting structure too where the guess goes far. A few collinear magnetic orders are tried wherever a moment survives, and the relaxation keeps the starting symmetry unless such an order lowers it. All this is at 0 K, for perfectly ordered crystals, without zero-point energy, spin–orbit coupling or a Hubbard U. VASP gives the energies, forces and stresses, and our own optimiser moves the atoms and the cell, with the stress corrected for the finite cutoff."}, "structure": {"cell": {"a": 5.182}, "sites": [["Be", "4a", 0, 0, 0], ["Se", "4c", 0.25, 0.25, 0.25]], "relaxed_in": "optB88-vdW", "starting_structure": "a calculated one from the Materials Project", "before_relaxation": {"space_group": "F-43m", "cell": {"a": 5.168}, "sites": [["Be", "4a", 0, 0, 0], ["Se", "4c", 0.25, 0.25, 0.25]]}}, "values": {"volume_Å3_per_atom": 17.39, "density_g_per_cm3": 4.2, "formation_energy_eV_per_atom": -0.889, "band_gap_eV": 2.76, "least_direct_gap_eV": 4.24, "magnetic_order": "none"}, "notes_on_the_results": {"notes": ["Relaxed BeSe: space group F-43m, 2 atoms in the primitive cell, 17.39 Å³ per atom, 4.20 g/cm³", "Neighbours: Be has 4 Se at 2.24 Å [BeSe₄ tetrahedron]. Se has 4 Be at 2.24 Å. The shortest Be–Be distance is 3.66 Å.", "Formation energy: −0.889 eV per atom, from hcp Be (space group P6_3/mmc) and trigonal Se (space group P3_121).", "Magnetism: no moments survive from a start with parallel spins.", "Band gap (optB88-vdW): 2.76 eV, indirect, from Γ to X. The least direct gap is 4.24 eV, at Γ."]}, "run_times": {"this_calculation": ["VASP, optB88-vdW single point, 2 runs (2 atoms): 7 s (8×8×8 k-mesh) and 11 s (5×5×5 k-mesh, spin-polarised, light settings) on 16 vCPUs.", "The learned potential PET-OMat, finite-difference Hessian to precondition DFT's relaxation (2 atoms): 10 s on 4 vCPUs (AMD EPYC).", "VASP, optB88-vdW relaxation (2 atoms, 5×5×5 k-mesh, 2 steps): 22 s on 16 vCPUs (Intel Xeon).", "VASP, optB88-vdW single point with band energies (2 atoms, 7×7×7 k-mesh, bands at 79 k-points): 17 s on 16 vCPUs (Intel Xeon).", "Together these used 16 vCPU-minutes."]}}